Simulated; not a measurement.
{"formula": "SrCa2SnSe4", "space_group": "P2/m", "property": "lattice thermal conductivity", "of": {"temperature_K": 300}, "method": {"name": "the phonons' Boltzmann equation with three-phonon, four-phonon and isotope scattering, and wave-like tunnelling between branches, on forces from r²SCAN+rVV10", "program": "The DFT code, phono3py 4.13 and FourPhonon 1.3, with our own scripts for the force constants", "known_error": "In our test of r²SCAN near 300 K on 7 crystals with such strongly damped phonons, it was typically a factor of 1.4 from the measured value, and mostly too low."}, "notes": ["Sr and Ca are ordered here on sites with like surroundings, over which a real sample may mix them at random. The conductivity is the ordered model's. Scattering by disorder is left out, so the disordered alloy's may be several times lower, above all where it mixes unlike masses.", "The conductivity is a mean over directions, for the perfect lattice as it is at 0 K, whether or not that survives to this temperature.", "The force constants were fitted to the forces in 178 randomly displaced supercells, with Born charges found by perturbation theory with r²SCAN.", "The strongest bonds set the cubic forces' share, which says little of a loosely held atom.", "The carriers' medians are weighted by the heat that each mode carries, and that of the free path needn't be the product of the other two. These medians follow whichever modes still carry the heat, so more scattering can raise them.", "Branches are counted from the lowest at each wavevector.", "The phonons' mesh has 1,377 wavevectors, and a listed mode's share of the heat is that of all its equivalent wavevectors together. The modes nearest Γ also stand for the longer waves that the mesh misses, so their shares, and those of the lowest frequencies, depend on the mesh. The four-phonon rates are sampled at random, so the lifetime and share of a mode that is scattered mostly that way can be far off.", "Tunnelling between branches is in the conductivity, and is left out of the shares of the heat and of the medians.", "An element's sites are numbered in the order in which the structure lists them.", "Wavevectors q are in the reciprocal axes of the conventional cell.", "The values leave out spin–orbit coupling.", "The remaining notes are on the crystal's structure and ground state.", "The gap in r²SCAN+rVV10 is typically 20 to 30% too narrow, by our tests."], "caution": "Some of these results are doubtful; see the notes after them.", "values": {"conductivity_W_per_m_K": 1.8, "conductivity_by_axis_W_per_m_K": {"a": 1.8, "b": 2.0, "c": 1.8}, "isotopically_pure_conductivity_W_per_m_K": 1.9, "conductivity_in_100_nm_grains_W_per_m_K": 1.4, "conductivity_by_axis_within_one_100_nm_grain_W_per_m_K": {"a": 1.4, "b": 1.5, "c": 1.4}, "frequency_below_which_heat_is_carried_in_100_nm_grains_cm-1": {"50%": 67, "90%": 150}, "percent_of_heat_by_the_lowest_three_branches_in_100_nm_grains": 48, "lattice_thermal_diffusivity_mm2_per_s": 1.3, "isochoric_heat_capacity_MJ_per_m3_K": 1.46, "heat_carriers": {"median_free_path_nm": 12, "median_speed_km_per_s": 2.1, "median_lifetime_ps": 5.0, "percent_of_heat_capacity_that_carries_half_the_heat": 1.3}, "frequency_below_which_heat_is_carried_cm-1": {"50%": 45, "90%": 138}, "percent_of_heat_by_frequency_cm-1": {"0 to 20": 20, "20 to 40": 26, "40 to 60": 14, "60 to 80": 9, "80 to 100": 8, "100 to 120": 7, "120 to 140": 7, "140 to 160": 3, "160 to 180": 1, "over 180": 5}, "percent_of_heat_by_branch": {"1": 32, "2": 17, "3": 12, "4": 4, "5": 3, "6": 3, "7 to 24": 29}, "modes_that_carry_the_most_heat": [{"branch": 1, "at": "q = (0, 1/17, 0)", "equivalent_wavevectors": 2, "frequency_cm-1": 10, "speed_km_per_s": 2.1, "lifetime_ps": 270, "percent_of_heat": 3.6}, {"branch": 1, "at": "q = (0, 1/17, 1/9)", "equivalent_wavevectors": 4, "frequency_cm-1": 16, "speed_km_per_s": 2.2, "lifetime_ps": 130, "percent_of_heat": 3.4}, {"branch": 1, "at": "q = (1/9, 1/17, 0)", "equivalent_wavevectors": 4, "frequency_cm-1": 16, "speed_km_per_s": 2.2, "lifetime_ps": 130, "percent_of_heat": 3.2}, {"branch": 1, "at": "q = (1/9, 0, −1/9)", "equivalent_wavevectors": 2, "frequency_cm-1": 13, "speed_km_per_s": 2.1, "lifetime_ps": 170, "percent_of_heat": 2.6}, {"branch": 2, "at": "q = (1/9, 0, −1/9)", "equivalent_wavevectors": 2, "frequency_cm-1": 13, "speed_km_per_s": 2.1, "lifetime_ps": 140, "percent_of_heat": 2.2}, {"branch": 3, "at": "q = (0, 0, 1/9)", "equivalent_wavevectors": 2, "frequency_cm-1": 22, "speed_km_per_s": 4.2, "lifetime_ps": 30, "percent_of_heat": 1.8}, {"branch": 3, "at": "q = (1/9, 0, 0)", "equivalent_wavevectors": 2, "frequency_cm-1": 22, "speed_km_per_s": 4.2, "lifetime_ps": 26, "percent_of_heat": 1.5}, {"branch": 2, "at": "q = (1/9, 1/17, 0)", "equivalent_wavevectors": 4, "frequency_cm-1": 20, "speed_km_per_s": 3.5, "lifetime_ps": 15, "percent_of_heat": 1.0}], "heat_capacity_weighted_anharmonic_linewidth_percent_of_frequency": 4.4, "cubic_forces_at_classical_thermal_displacements_percent_of_harmonic": 20, "four_phonon_percent_of_heat_carrying_phonons_scattering": 19, "tunnelling_percent_of_conductivity": 15}, "structure": {"cell": {"a": 7.366, "b": 4.256, "c": 7.42, "beta": 109.37}, "sites": [["Sr", "1a", 0, 0, 0], ["Ca", "1f", 0, 0.5, 0.5], ["Ca", "1g", 0.5, 0, 0.5], ["Sn", "1e", 0.5, 0.5, 0], ["Se", "2m", 0.2496, 0, 0.7401], ["Se", "2n", 0.2567, 0.5, 0.2617]], "relaxed_in": "r²SCAN+rVV10", "starting_structure": "a calculated one from the Alexandria database"}, "ground_state": {"method": "r²SCAN+rVV10", "program": "dft", "energy_above_hull_meV_per_atom": 42, "magnetic_order": "none"}, "notes_on_the_results": {"notes": ["The conductivity would be 25% higher without four-phonon scattering, and unchanged in the relaxation-time approximation.", "Our own correction for the longest sound waves, which phono3py's mesh samples poorly, gives 9% of the conductivity.", "The grains' walls are taken to scatter every phonon. The conductivity in grains includes 0.29 W/(m K) of tunnelling, which was calculated again with the walls' scattering added to the modes' widths. The values by axis within one grain include tunnelling.", "Tunnelling isn't calculated again for the mean values without four-phonon scattering and with one isotope of each element, but is held at 0.28 W/(m K).", "By the fitted force constants, the lowest optical mode at Γ is 46 cm⁻¹, moving the atoms mostly along b, with 79% of its kinetic energy on Sn and 17% on Se (13% on Se1); and the lowest mode of the waves that double the cell, at q = (0, 1/2, 0), is 29 cm⁻¹, with 84% of its kinetic energy on Sn and 15% on Se (13% on Se1). Under 40 cm⁻¹ the fit can be off by tens of cm⁻¹, and can hide a weak instability. A mode can be low because its atoms are heavy, so these shares needn't show which atom is held most loosely.", "At 300 K its phonons are strongly damped. Heat then also shifts their frequencies, which is left out, and can change the value by a third or more.", "A separate calculation of its harmonic spectrum, by frozen waves, found no imaginary mode at its own wavevectors."]}, "run_times": {"this_property": ["Drawing of randomly displaced supercells: 2 s on 4 vCPUs (AMD EPYC).", "r²SCAN+rVV10 single point, 156 runs: from 6 s (24 atoms, 12 k-points) to 17 s (40 atoms, 2×2×2 k-mesh) on 16 vCPUs (AMD EPYC), summing to 29 min.", "r²SCAN+rVV10 single point, 26 runs (24 atoms): from 12 s to 19 s (both of those: 2×2×2 k-mesh) on 4 vCPUs (Intel Xeon), summing to 7.1 min.", "r²SCAN DFPT permittivity and Born charges with their ground state (8 atoms, 80 k-points, further k-points of its own for the field's response): 57 s on 16 vCPUs (AMD EPYC).", "phono3py and FourPhonon, phonon Boltzmann transport with three-phonon scattering and randomly sampled four-phonon processes, after a fit of force constants to given forces (8 atoms, 1,377 three-phonon q-points): 7.3 min on 16 vCPUs (AMD EPYC).", "Together these used 10 vCPU-hours."]}}